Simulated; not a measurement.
{"formula": "Ba2Au4ZnSn3", "space_group": "P-4m2", "property": "plasma frequency and Fermi velocity", "method": {"name": "r²SCAN", "program": "The DFT code and BoltzTraP2 26.3.1", "known_error": "In our tests on 28 metals, its plasma frequencies missed the measured ones by 13% in the median and were mostly too high, most of all in the magnets Fe and FeSn, at 1.7 and 2.6 times the measured."}, "notes": ["BoltzTraP2 interpolated the bands from 544 irreducible k-points. The sums over the Fermi surface are at 300 K, without spin–orbit coupling. The plasma frequency is Drude's, unscreened. All electrons are taken to have one mean free path λ, which isn't calculated. Correlations that make electrons heavier are left out."], "values": {"plasma_frequency_eV": 4.39, "rms_fermi_velocity_1e5_m_per_s": 6.8, "resistivity_times_mean_free_path_1e-16_ohm_m2": 18.6, "lowest_plasma_frequency_eV": 3.65, "highest_plasma_frequency_eV": 4.72, "resistivity_times_mean_free_path_along_best_axis_1e-16_ohm_m2": 16.0, "resistivity_times_mean_free_path_along_worst_axis_1e-16_ohm_m2": 28.0}, "structure": {"cell": {"a": 4.815, "c": 10.961}, "sites": [["Ba", "2g", 0, 0.5, 0.2484], ["Au", "1a", 0, 0, 0], ["Au", "1b", 0.5, 0.5, 0], ["Au", "2g", 0, 0.5, 0.618], ["Zn", "1c", 0.5, 0.5, 0.5], ["Sn", "1d", 0, 0, 0.5], ["Sn", "2g", 0, 0.5, 0.8712]], "relaxed_in": "r²SCAN", "starting_structure": "a calculated one from the Alexandria database"}, "ground_state": {"method": "r²SCAN", "program": "dft", "energy_above_hull_meV_per_atom": 9, "magnetic_order": "none"}, "notes_on_the_results": {"notes": ["The plasma frequency is 4.72 eV in the ab plane and 3.65 along c, with a root mean square of 4.39. On their own k-mesh, these sums have 0.41 states per eV and atom at the Fermi level.", "The resistivity times λ is 16.0 × 10⁻¹⁶ Ω m² in the ab plane and 28.0 along c, with a harmonic mean of 18.6."]}, "run_times": {"this_property": ["r²SCAN single point with band energies (10 atoms, 192 k-points, bands at 40 k-points): 25 s on 4 vCPUs (AMD EPYC).", "r²SCAN single point with band energies, 6 runs (10 atoms, 192 k-points): from 19 s (bands at 216 k-points) to 69 s (bands at 320 k-points) on 16 vCPUs, summing to 4.0 min.", "BoltzTraP2, band interpolation and Boltzmann transport, 4 runs (10 atoms, 6 bands): from 4 s (40 irreducible k-points) to 6 s (544 irreducible k-points) on 4 vCPUs (AMD EPYC), summing to 20 s.", "Together these used 68 vCPU-minutes."]}}